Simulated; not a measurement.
{"formula": "La3RhPd2InSn2", "space_group": "Amm2", "property": "optical response and colour of a metal", "method": {"name": "r²SCAN", "program": "dft", "known_error": "In our tests on 21 metals, its reflectance near 633 nm missed the measured one by 4 percentage points in the median, but by 19 to 28 in copper, TiN and AuAl₂, and in an earlier test by 38 in VN."}, "notes": ["The spectrum is that of independent particles, without local fields or spin–orbit coupling. The free electrons' damping isn't calculated, but taken as 0.1 eV. The transitions between bands are smeared by 0.1 eV, and their lifetimes, which would smooth peaks and dips, are left out.", "A reflectance is a flat surface's at normal incidence, and the colour is that of its mirror reflection in daylight. They and ε are means over polarisations. The film is free-standing and has that mean ε, and the sunlight is AM1.5G. The sphere is far smaller than the wavelength, and a value for a range is a mean over photon energy. The dip is the lowest clear local minimum from 390 to 750 nm, and its place is only rough.", "r²SCAN misplaces the f levels of La, so the transitions from or to them are unreliable.", "The lowest plasmon is taken as the first energy at which ε₁ rises through zero with an ε₂ under 2, or under 5 if that zero is sharp. The strongest peak of energy loss can lie far higher. Over 8 eV ε₁ often grazes zero, so the plasmon can be many eV wide, and another zero could have counted. Its energy hasn't been tested against measurement."], "structure": {"cell": {"a": 4.259, "b": 13.221, "c": 7.601}, "sites": [["La", "2a", 0, 0, 0], ["La", "4d", 0, 0.2059, 0.3824], ["Rh", "2a", 0, 0, 0.6043], ["Pd", "4e", 0.5, 0.167, 0.0874], ["In", "2b", 0.5, 0, 0.3485], ["Sn", "4e", 0.5, 0.1221, 0.7072]], "relaxed_in": "r²SCAN", "starting_structure": "a calculated one from the Open Quantum Materials Database"}, "values": {"unscreened_plasma_energy_of_free_electrons_eV": 2.89, "least_unscreened_plasma_energy_over_polarisations_eV": 2.63, "polarisation_of_plasmon_and_onset": "along a", "lowest_plasmon_eV": 12.8, "interband_onset_eV": null, "reflectance_percent": {"450 nm": 46, "550 nm": 47, "633 nm": 49, "650 nm": 51}, "permittivity_at_633_nm": {"ε1": 2.5, "ε2": 18}, "dip_in_reflectance": {"wavelength_nm": 410, "reflectance_percent": 43}, "interband_ε2": {"0.5 eV": 36, "0.75 eV": 27, "1 eV": 23, "1.25 eV": 24, "1.5 eV": 24, "2 eV": 18, "3 eV": 13, "5 eV": 8.5}, "colour_CIELAB": {"L*": 75, "a*": 0, "b*": 2, "C*": 2}, "sunlight_absorbed_by_an_opaque_piece_percent": 48, "daylight_through_a_10_nm_film_percent": 27, "width_of_hyperbolic_range_eV": 0.0, "absorption_of_a_small_sphere_in_water_um2_per_um3": {"400 to 700 nm": 15, "700 to 1350 nm": 5.1}, "mean_interband_ε2_from_800_to_2500_nm": 26}, "ground_state": {"method": "r²SCAN", "program": "dft", "energy_above_hull_meV_per_atom": 7, "magnetic_order": "none"}, "notes_on_the_results": {"notes": ["The free electrons' plasma energy is 2.89 eV (3.2 along a, 2.6 along b and 2.8 along c). The plasmon is given for light polarised along a, where the crystal conducts best. That polarisation's ε₁ first rises through zero at 0.66 eV, but with an ε₂ of 21 that is too damped to count as a plasmon. The lowest zero that is sharp, or has little loss, is the plasmon at 12.80 eV.", "For light polarised along a, the ε₂ of the transitions between bands is already over 1 at 0.3 eV, the lowest energy that is looked at, so no onset is given. A clear window, in which it stays under 1 just above the plasmon, is looked for only where the plasmon lies under 5 eV.", "At 633 nm, depending on the polarisation, it reflects 52% along a, 49% along b and 47% along c, a contrast of 5 points.", "The absorption of a small sphere of it in water has no strong, clear peak between 0.5 and 5 eV, but rises to 62 μm² per μm³ by 5 eV. The sphere's plasmon needs ε₁ near −3.5 and a small ε₂.", "From 2.36 eV to 2.78 eV, ε₁ is negative for one polarisation and positive for another, and that is the widest of several such stretches. But to count as hyperbolic it has to be larger in size than ε₂ in both, and no such range is 0.05 eV wide. Within that stretch it comes nearest at 2.52 eV, where ε is 4.4 + 16i along a, −1.3 + 15i along b and 0.87 + 18i along c."]}, "run_times": {"this_property": ["r²SCAN single point with independent-particle optics (9 atoms, 300 k-points, 176 bands, k·p interpolation between the k-points): 3.2 min on 4 vCPUs (AMD EPYC)."]}}